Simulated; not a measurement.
{"formula": "AgF2", "space_group": "Immm", "property": "refractive index and optical absorption", "method": {"name": "r²SCAN+rVV10 by independent particles, moved to HSE06's gap, without excitons, local fields, phonons or spin–orbit coupling", "program": "dft", "known_error": "We have no test on magnets, and in our tests on 54 other crystals with direct gaps over 1.2 eV, it missed the refractive index measured below the gap by 3% on average."}, "notes": ["The onsets share the error of HSE06's gap. We have no test on such magnets, and in our tests on 44 magnetic insulators of 3d metals HSE06 missed the measured gap by 0.7 eV on average.", "The remaining notes are on the crystal's structure and ground state.", "Without a U, the gap in r²SCAN+rVV10 of a compound with moments on an open d shell can be several times too narrow.", "r²SCAN+rVV10 can choose the wrong magnetic order, or give one to a crystal that really has none."], "caution": "Some of these results are doubtful; see the notes after them.", "structure": {"cell": {"a": 3.343, "b": 4.47, "c": 5.463}, "sites": [["Ag", "2a", 0, 0, 0], ["F", "4j", 0.5, 0, 0.2395]], "relaxed_in": "r²SCAN+rVV10", "starting_structure": "a calculated one from the Open Quantum Materials Database"}, "values": {"refractive_index_at_long_wavelengths": 1.92, "electronic_permittivity": 3.79, "refractive_index_at_589_nm": 2.08, "refractive_index_at_589_nm_by_polarisation": {"along a": 2.65, "along b": 1.64, "along c": 1.93}, "birefringence_at_long_wavelengths": 0.728, "birefringence_at_589_nm": 1.011, "abbe_number": 5.4, "onset_of_direct_absorption_at_1_per_μm_eV": 2.95, "onset_above_band_gap_eV": 0.26, "onset_of_direct_absorption_at_10_per_μm_eV": 2.98, "direct_absorption_at_589_nm_per_μm": 0, "efficiency_of_an_ideal_solar_cell_0.5_μm_thick_by_direct_absorption_percent": 4.7}, "ground_state": {"method": "r²SCAN+rVV10", "program": "dft", "energy_above_hull_meV_per_atom": 49, "magnetic_order": "antiferromagnetic"}, "notes_on_the_results": {"notes": ["Every transition is moved up by 1.84 eV, which makes the least direct gap 2.95 eV, as in HSE06. The band gap in HSE06 is 2.69 eV, and without phonons nothing is absorbed between the two.", "The transition across r²SCAN+rVV10's least direct gap is weak: its Kane energy 2|p|²/m is 0.06 eV, as a mean over polarisations (0.19 along a, 0.00 along b and 0.00 along c). No transition at that point up to 3.0 eV higher has a mean Kane energy of 1 eV. But absorption is strong just above that gap, so the transition across the least direct gap doesn't describe the edge.", "The polarisations' onsets lie close together: their spread, from where one reaches 1 per μm to where all do, is 0.03 eV.", "Up to 10 eV, the mean ε₂, smoothed by 0.1 eV, has peaks of 6.8 at 3.1 eV, 4.2 at 5.5 eV and 2.9 at 6.3 eV.", "The mean indices, the absorption, its onsets and the efficiency are from n and k averaged over the three principal polarisations, whose permittivities are the eigenvalues of the complex tensor. The electronic permittivity is the mean of those eigenvalues in the static limit, and so needn't be the mean index squared.", "Sunlight (AM1.5G) offers 4.1 mA/cm² above the band gap of 2.69 eV, of which a film 500 nm thick on a mirror, with no reflection at its front, absorbs 2.1 by direct transitions. With only the radiative loss of a perfect absorber with that gap, a film's efficiency would be 4.7%. That is as uncertain as the absorption near the edge.", "The shift exceeds the gap that it corrects, so the strength of the absorption near the edge is uncertain. Where that absorption is strong, the index is uncertain too, even at long wavelengths. In a magnet one shift for all transitions is crude, and those within an ion's own shell, which colour many such crystals, are missing. Its magnetic order, with its orbitals, has less symmetry than the given structure, and so adds to any difference between polarisations. Domains, or warmth, would average that part out. Local fields would lower the index and the absorption most for light polarised perpendicular to its chains.", "The order of its spins splits polarisations that the given structure makes alike, so the spread of the onsets is unsure, and the birefringence may owe something to that order.", "The remaining notes are on the crystal's structure and ground state.", "The crystal's relaxation began in space group C2/m with 3 atoms in the primitive cell, and ended within 0.03 Å of the higher symmetry of space group Immm.", "The crystal lies 49 meV per atom above another structure of this formula, a measured one (COD 1509321) in space group Pbca.", "Against the structure on which the magnetic orders were first compared, the lowest one's relaxation strains the crystal by up to 2.1% and shifts atoms by up to 0.04 Å."]}, "run_times": {"this_property": ["HSE06 single point with band energies (6 atoms, 98 k-points, bands at 6 k-points, spin-polarised): 16 s on 16 vCPUs (Intel Xeon).", "r²SCAN+rVV10 single point with independent-particle optics (6 atoms, 576 k-points, 288-point k-mesh for the optics, 52 bands, k·p interpolation between the k-points, spin-polarised): 24 s on 16 vCPUs (Intel Xeon).", "r²SCAN+rVV10 single point with independent-particle optics (6 atoms, 576 k-points, 1 k-point for the optics, 9 empty bands, spin-polarised): 16 s on 16 vCPUs (Intel Xeon).", "Together these used 15 vCPU-minutes."]}}